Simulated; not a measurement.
{"title": "Ga(C₂H₅)₃(g) + H* → Ga(C₂H₅)₂* + C₂H₆(g), at a surface P atom on H-covered InP(001)-2×2", "sort": "exchange with a surface group", "process": "epitaxy on InP from the vapour, or its doping, pretreatment or contamination", "equation": "Ga(C₂H₅)₃(g) + H* → Ga(C₂H₅)₂* + C₂H₆(g)", "surface": "H-covered InP(001)-2×2: rows of P dimers. One atom of each dimer bears H. The site is a surface P atom. In the equation, * marks a group on the surface.", "molecules": ["triethylgallium"], "series": [{"series": "exchange with a surface group, as the reaction changes (crystal: InP; face: (001)-2×2; cover of the other sites: H; at a surface P atom)", "what_changes": "the reaction", "here": "Ga(C₂H₅)₃(g) + H* → Ga(C₂H₅)₂* + C₂H₆(g)"}, {"series": "exchange with a surface group, as the crystal changes (reaction: Ga(C₂H₅)₃(g) + H* → Ga(C₂H₅)₂* + C₂H₆(g); face: (001)-2×2; cover of the other sites: H; at a surface P atom)", "what_changes": "the crystal", "here": "InP"}], "method": {"slab": "The slab has 7 atomic layers, and was built at the bulk's r²SCAN+rVV10 lattice constants. Its lowest two layers are held, as is the underside's ending of H on three dangling bonds in four. The top's reconstruction and cover were chosen, and weren't tested against others. For this record DFT relaxed all but the 28 held atoms of the slab's 72 (In₂₄P₃₂H₁₆), in a periodic cell of 11.77 by 11.77 Å at 90° (1.39 nm²) that is 27.5 Å high.", "dft": "Plane-wave PAW DFT in our DFT code, with a cutoff of 510 eV (around which the plane waves fade out), a 2×2 mesh of k-points shifted from Γ by 0.5 and 0.5 of a step, Gaussian smearing of 0.02 eV and a dipole correction. Each gas is one molecule in a box, at the same cutoff. Structures were converged on r²SCAN+rVV10's own forces, to 0.03 eV/Å unless a doubt says otherwise, by our optimiser, in which a learned potential only chooses the next point. Each energy is then a single point with a search for lower electronic states, magnetic ones included. The values in HSE06-D3(BJ), rev-vdW-DF2, RPBE and ωB97M-V are such single points on r²SCAN+rVV10's structures, and not those methods' own minima or saddles. RPBE has no dispersion term, so can put a state that dispersion binds, as it does a large adsorbed molecule, far too high.", "search": "Paths were searched with the potential PET-MAD (PET-MAD-S 1.6, learned from r²SCAN without spin), with D3(BJ) added. From 1 choice of reacting atoms it relaxed 144 poses with the bonds half made, tried to climb from 19 of them to saddles, and drove the bonds from 10 other starts, and found 13 paths, repeats included. 4 of the lowest paths were then tried in DFT. The record gives one that runs downhill from the gas if there is one, and otherwise the lowest, preferring those without side reactions. Each saddle has a negative curvature in DFT, and was followed down on both sides. A lower path, or another reaction altogether, may exist. Any barrier between the gas and the path's start wasn't searched for in DFT.", "zero_point_terms": "They are harmonic, from the vibrations of 19 atoms at and around the reacting bonds, with all the others held. Each is for r²SCAN+rVV10's own states, and needn't suit a method whose value is between others. None is given for a value whose free molecule isn't wholly among those atoms.", "warnings": "The optimiser's points go through the program's interface for dynamics, which can warn of a trajectory's energy whenever the search jumps to an unrelated structure. A real change of electronic state at a given structure shows against its single point, and is then listed as a doubt."}, "known_errors": ["This sort of step hasn't been checked against measurements. Where 17 of our saddles' energies from the gas were set against experiments, mostly for small molecules on silicon and metals, r²SCAN+rVV10 was off by 0.38 eV on average (70% of their mean size), and too low in 16. On the same structures the error was 0.30 eV (55%) in rev-vdW-DF2, 0.28 eV (51%) in RPBE.", "In 94 random steps of this kind, a second search with two to four times the tries found a path more than 0.1 eV lower, or one with no barrier, in 6, where barriers averaged 1.0 eV. Six slower ones hadn't ended, and neither search can find a mechanism that wasn't among its routes.", "On our structures, mostly of non-metals, VASP's single points repeated 133 of r²SCAN+rVV10's barriers to 0.008 eV on average (1% of their mean size), and 159 reaction energies to 0.012 eV (1%). A finer k-mesh moved such values by under 0.01 eV on average (under 1%), and by 0.17 eV at most.", "Energies are electronic ones, extrapolated to no smearing, with no zero-point, thermal or entropy terms and no spin–orbit coupling. They hold for this slab and coverage, and the slab's size wasn't varied for this case."], "doubts": ["Some of these results are doubtful; see the notes after them."], "reacting_bonds": {"site_and_mechanism": "the molecule's C atom bonds to the surface group's H atom, and the rest of the molecule stays on the surface", "bonds_to_form": ["C74–H71"], "bonds_to_break": ["Ga73–C74", "P4–H71"], "pairs_that_the_search_drew_together": ["Ga73–P4"]}, "outcome": "One saddle was found on the path.", "values": [{"quantity": "barrier", "definition": "The energy of the saddle less that of the adsorbed complex. The path itself starts 0.09 eV above the latter, and no barrier between those two was calculated.", "eV": {"r²SCAN+rVV10": 0.92, "HSE06-D3(BJ)": 0.95, "rev-vdW-DF2": 0.86, "RPBE": 0.65, "ωB97M-V": 1.23}, "agreement": "The slab's 4 methods with dispersion span 0.37 eV, or 40% of r²SCAN+rVV10's value.", "zero_point_term_to_add_eV": {"r²SCAN+rVV10": -0.05}}, {"quantity": "saddle's energy from the gas", "definition": "The energy of the saddle less that of the reactants apart. It's negative where the saddle lies below the gas's level.", "eV": {"r²SCAN+rVV10": -0.35, "HSE06-D3(BJ)": -0.51, "rev-vdW-DF2": -0.25, "RPBE": 0.84, "ωB97M-V": -0.09}, "agreement": "The slab's 4 methods with dispersion agree on the sign, and span 0.42 eV, or 120% of r²SCAN+rVV10's value. RPBE, without dispersion, has the opposite sign to r²SCAN+rVV10."}, {"quantity": "reverse barrier", "definition": "The energy of the saddle less that of the path's end.", "eV": {"r²SCAN+rVV10": 1.14, "HSE06-D3(BJ)": 1.17, "rev-vdW-DF2": 1.14, "RPBE": 1.18, "ωB97M-V": 1.39}, "agreement": "The slab's 4 methods with dispersion span 0.25 eV, or 22% of r²SCAN+rVV10's value.", "zero_point_term_to_add_eV": {"r²SCAN+rVV10": -0.16}}, {"quantity": "largest rise", "definition": "Each method's own largest rise from one state to a later one, between the reactants and the products, among the states that it calculated. In r²SCAN+rVV10 it's from the adsorbed complex to the saddle.", "eV": {"r²SCAN+rVV10": 0.92, "HSE06-D3(BJ)": 0.95, "rev-vdW-DF2": 0.86, "RPBE": 0.84, "ωB97M-V": 1.23}, "agreement": "The slab's 4 methods with dispersion span 0.37 eV, or 40% of r²SCAN+rVV10's value.", "zero_point_term_to_add_eV": {"r²SCAN+rVV10": -0.05}}, {"quantity": "adsorption energy", "definition": "The energy of the adsorbed complex less that of the reactants apart. It's negative where the gas binds, before it reacts. Only places near the reacting sites were searched.", "eV": {"r²SCAN+rVV10": -1.27, "HSE06-D3(BJ)": -1.46, "rev-vdW-DF2": -1.11, "RPBE": 0.19, "ωB97M-V": -1.32}, "agreement": "The slab's 4 methods with dispersion agree on the sign, and span 0.35 eV, or 28% of r²SCAN+rVV10's value. RPBE, without dispersion, has the opposite sign to r²SCAN+rVV10."}, {"quantity": "reaction energy", "definition": "The energy of the products apart less that of the reactants apart. It's negative where the step releases energy. The surface after was relaxed from this path's end, and may not be in its lowest form.", "eV": {"r²SCAN+rVV10": -1.64, "HSE06-D3(BJ)": -1.79, "rev-vdW-DF2": -1.53, "RPBE": -1.03, "ωB97M-V": -1.53}, "agreement": "The slab's 4 methods with dispersion agree on the sign, and span 0.26 eV, or 16% of r²SCAN+rVV10's value. RPBE, without dispersion, has the same sign as r²SCAN+rVV10."}, {"quantity": "reaction energy before anything leaves", "definition": "The energy of the path's end less that of the reactants apart.", "eV": {"r²SCAN+rVV10": -1.5, "HSE06-D3(BJ)": -1.69, "rev-vdW-DF2": -1.39, "RPBE": -0.34, "ωB97M-V": -1.48}, "agreement": "The slab's 4 methods with dispersion agree on the sign, and span 0.30 eV, or 20% of r²SCAN+rVV10's value. RPBE, without dispersion, has the same sign as r²SCAN+rVV10."}, {"quantity": "desorption energy of what leaves", "definition": "The energy of the products apart less that of the path's end. It includes the surface's relaxation afterwards, and no barrier to it was searched for.", "eV": {"r²SCAN+rVV10": -0.14, "HSE06-D3(BJ)": -0.11, "rev-vdW-DF2": -0.14, "RPBE": -0.69, "ωB97M-V": -0.05}, "agreement": "The slab's 4 methods with dispersion agree on the sign, and span 0.09 eV, or 64% of r²SCAN+rVV10's value. RPBE, without dispersion, has the same sign as r²SCAN+rVV10.", "zero_point_term_to_add_eV": {"r²SCAN+rVV10": -0.02}}], "rate_constants": {"about": "log₁₀ of rates in s⁻¹ over one saddle at one site, by harmonic transition-state theory. Each takes its method's energies, and r²SCAN+rVV10's quantum vibrations of the atoms that the zero-point terms cover, with those under 50 cm⁻¹ raised to that. The spread is that of the methods with dispersion. It isn't the whole error, since tunnelling, other paths, anharmonic motion and the other atoms' entropy are left out. None is given where a barrier is too low for the theory, or from a molecule that the method binds by under 3kT. They haven't been checked against measurements, and aren't rates of growth or etching.", "tables": [{"of": "From the adsorbed complex over the saddle. The molecule can desorb instead, so this doesn't rank gases by how readily they react.", "rates": [{"celsius": 400, "log10_per_second": {"r²SCAN+rVV10": 6.1, "HSE06-D3(BJ)": 5.9, "rev-vdW-DF2": 6.5, "RPBE": null, "ωB97M-V": 3.8}, "spread_in_decades": 2.7}, {"celsius": 550, "log10_per_second": {"r²SCAN+rVV10": 7.3, "HSE06-D3(BJ)": 7.1, "rev-vdW-DF2": 7.6, "RPBE": null, "ωB97M-V": 5.4}, "spread_in_decades": 2.2}, {"celsius": 700, "log10_per_second": {"r²SCAN+rVV10": 8.1, "HSE06-D3(BJ)": 8.0, "rev-vdW-DF2": 8.4, "RPBE": null, "ωB97M-V": 6.5}, "spread_in_decades": 1.9}]}]}, "states": {"about": "All of these are r²SCAN+rVV10's, unless a key names another method. An atom's number is its place in the cell, and a bonded neighbour is any atom within about 1.3 times the sum of the covalent radii, which at a saddle can be a mere contact. Energies count from the surface before the step, with any arriving gas far away. An imaginary wavenumber is from DFT's curvature along a direction that the optimiser's model gave, so its size is a lower limit. Stiff vibrations are the harmonic ones above 1300 cm⁻¹, of the atoms around the reacting bonds alone. Bader's charges are left out where their basins were doubtful, and on a slab with covalent bonds between like atoms, where their signs can mislead. Löwdin's are on another scale, and are too positive by the electrons that their orbitals miss, as their mean shows. A slab's gap and edges are those of the whole thin slab at its k-points, surface states and underside included, so they aren't the material's own. Those points omit Γ, so they can overstate even the slab's gap, and serve only to compare states. Where a molecule has no bound empty level, its LUMO is a state of its box. The dipole is the whole cell's, and is positive where its positive end is on top.", "in_order": [{"state": "the surface before the step", "is": "a minimum", "lengths_Å": {"P4–H71": 1.42}, "stiff_vibrations_per_cm": [2394], "bonded_neighbours_Å": {"P4": "H71 1.42, P5 2.24, In14 2.64, In12 2.64", "H71": "P4 1.42"}, "loewdin_charges_e": {"P4": 0.06, "H71": 0.06, "mean of all atoms": 0.03}, "gap_eV": {"r²SCAN+rVV10": 1.47, "HSE06-D3(BJ)": 1.91}, "band_edges_from_the_vacuum_eV": {"r²SCAN+rVV10": {"highest_filled": -5.06, "lowest_empty": -3.59}, "HSE06-D3(BJ)": {"highest_filled": -5.31, "lowest_empty": -3.4}}, "dipole_e_Å": -0.2}, {"state": "the arriving gas", "is": "a molecule of GaC₆H₁₅", "lengths_Å": {"Ga73–C74": 1.97}, "bonded_neighbours_Å": {"Ga73": "C81 1.97, C74 1.97, C88 1.97", "C74": "H79 1.09, H80 1.10, C75 1.53, Ga73 1.97"}, "loewdin_charges_e": {"Ga73": 0.89, "C74": -0.57, "mean of all atoms": 0.03}, "homo_lumo_gap_eV": {"r²SCAN+rVV10": 4.66, "HSE06-D3(BJ)": 5.38}}, {"state": "the adsorbed complex", "is": "a minimum off the path, the lowest that was found with the gas whole, which may lie at another site", "energy_eV": -1.27, "lengths_Å": {"Ga73–C74": 2.0, "Ga73–P5": 2.54, "H78–In13": 2.76}, "bonded_neighbours_Å": {"P5": "P4 2.23, Ga73 2.54, In16 2.56, In13 2.57", "In13": "P19 2.53, P5 2.57, P21 2.59, P3 2.62", "Ga73": "C88 1.98, C74 2.00, C81 2.01, P5 2.54", "C74": "H79 1.10, H80 1.10, C75 1.52, Ga73 2.00", "H78": "C75 1.10"}, "loewdin_charges_e": {"P5": -0.09, "In13": 0.3, "Ga73": 0.62, "C74": -0.55, "H78": 0.13, "mean of all atoms": 0.03}, "gap_eV": {"r²SCAN+rVV10": 1.5, "HSE06-D3(BJ)": 1.96}, "dipole_e_Å": -0.38, "other_bonds_since_the_reactants": "P5–Ga73 formed"}, {"state": "the path's start", "is": "a minimum", "energy_eV": -1.19, "lengths_Å": {"C74–H71": 2.86, "Ga73–C74": 1.99, "P4–H71": 1.41, "Ga73–P4": 4.02}, "other_bonds_since_the_reactants": "P5–Ga73 formed"}, {"state": "the saddle", "is": "a saddle", "energy_eV": -0.35, "lengths_Å": {"C74–H71": 1.52, "Ga73–C74": 2.17, "P4–H71": 1.64, "Ga73–P4": 3.38}, "angles_deg": {"Ga73–C74–H71": 74, "P4–H71–C74": 175}, "imaginary_wavenumber_per_cm": 935, "bonded_neighbours_Å": {"P4": "H71 1.64, P5 2.22, In12 2.61, In14 2.61", "H71": "P4 1.64", "Ga73": "C88 1.98, C81 1.99, C74 2.17, P5 2.45", "C74": "H80 1.09, H79 1.11, C75 1.53, Ga73 2.17"}, "loewdin_charges_e": {"P4": -0.1, "H71": 0.15, "Ga73": 0.63, "C74": -0.53, "mean of all atoms": 0.03}, "gap_eV": {"r²SCAN+rVV10": 1.48, "HSE06-D3(BJ)": 1.93}, "dipole_e_Å": -0.12, "other_bonds_since_the_reactants": "P5–Ga73 formed"}, {"state": "the path's end", "is": "a minimum", "energy_eV": -1.5, "lengths_Å": {"C74–H71": 1.1, "Ga73–C74": 2.87, "P4–H71": 2.9, "Ga73–P4": 3.76}, "bonded_neighbours_Å": {"P4": "P5 2.25, In14 2.60, In12 2.60", "H71": "C74 1.10", "Ga73": "C81 1.97, C88 1.97, P5 2.36", "C74": "H80 1.09, H79 1.09, H71 1.10, C75 1.52"}, "loewdin_charges_e": {"P4": -0.24, "H71": 0.18, "Ga73": 0.7, "C74": -0.41, "mean of all atoms": 0.03}, "gap_eV": {"r²SCAN+rVV10": 1.44, "HSE06-D3(BJ)": 1.88}, "dipole_e_Å": 0.24, "other_bonds_since_the_reactants": "P5–Ga73 formed"}, {"state": "the surface after the step", "is": "a minimum", "lengths_Å": {"Ga73–P4": 2.44}, "stiff_vibrations_per_cm": [1445, 1449, 3018, 3019, 3066, 3066], "bonded_neighbours_Å": {"P4": "P5 2.27, Ga73 2.44, In14 2.61, In12 2.61", "Ga73": "C81 1.97, C88 1.97, P4 2.44, P5 2.44"}, "loewdin_charges_e": {"P4": -0.12, "Ga73": 0.55, "mean of all atoms": 0.03}, "gap_eV": {"r²SCAN+rVV10": 1.47, "HSE06-D3(BJ)": 1.92}, "band_edges_from_the_vacuum_eV": {"r²SCAN+rVV10": {"highest_filled": -4.91, "lowest_empty": -3.44}, "HSE06-D3(BJ)": {"highest_filled": -5.18, "lowest_empty": -3.26}}, "dipole_e_Å": -0.09, "other_bonds_since_the_reactants": "P5–Ga73 formed"}, {"state": "the leaving gas", "is": "a molecule of C₂H₆", "lengths_Å": {"C74–H71": 1.09}, "bonded_neighbours_Å": {"H71": "C74 1.09", "C74": "H80 1.09, H79 1.09, H71 1.09, C75 1.52"}, "loewdin_charges_e": {"H71": 0.2, "C74": -0.44, "mean of all atoms": 0.04}, "homo_lumo_gap_eV": {"r²SCAN+rVV10": 8.38, "HSE06-D3(BJ)": 8.78}}]}, "structures": {"about": "Positions in Å of the reacting groups and the atoms that hold them, with the vacuum along +z. The slab is periodic in its plane, so two bonded atoms may be printed a cell apart. The minima and saddles are r²SCAN+rVV10's.", "the path's start": "P4 6.68 5.18 15.45; P5 5.11 6.75 15.72; In12 5.67 3.04 14.29; In14 8.82 6.20 14.28; H71 6.96 4.89 16.81; Ga73 4.60 7.26 18.19; C74 6.04 6.28 19.13; C75 7.43 6.90 18.94; H76 7.70 6.96 17.88; H77 7.46 7.93 19.32; H78 8.22 6.34 19.44; H79 5.78 6.27 20.20; H80 6.04 5.23 18.84; C81 2.75 6.52 18.32; C82 1.67 7.13 17.43; H83 0.73 6.57 17.43; H84 1.42 8.15 17.73; H85 1.99 7.20 16.38; H86 2.83 5.45 18.13; H87 2.44 6.61 19.37; C88 4.88 9.24 18.07; C89 3.85 10.01 17.26; H90 4.11 11.07 17.12; H91 3.69 9.57 16.27; H92 2.87 9.99 17.76; H93 4.92 9.64 19.09; H94 5.89 9.40 17.66", "the saddle": "P4 6.70 5.16 15.60; P5 5.12 6.73 15.57; In12 5.73 3.10 14.33; In14 8.76 6.16 14.33; H71 6.41 5.23 17.21; Ga73 4.99 6.81 18.01; C74 6.22 5.17 18.72; C75 7.70 5.36 19.05; H76 8.34 5.08 18.20; H77 7.92 6.41 19.28; H78 8.01 4.76 19.91; H79 5.64 5.46 19.62; H80 5.95 4.12 18.58; C81 3.10 6.44 18.52; C82 2.06 7.23 17.72; H83 1.04 7.01 18.03; H84 2.21 8.31 17.83; H85 2.13 7.02 16.65; H86 2.91 5.36 18.42; H87 3.00 6.66 19.58; C88 5.91 8.47 18.56; C89 5.19 9.73 18.08; H90 5.74 10.65 18.32; H91 5.04 9.73 16.99; H92 4.20 9.82 18.53; H93 5.99 8.48 19.66; H94 6.94 8.45 18.18", "the path's end": "P4 6.75 5.12 15.82; P5 5.18 6.70 15.56; In12 5.78 3.19 14.38; In14 8.67 6.09 14.37; H71 5.85 5.75 18.50; Ga73 4.44 7.43 17.68; C74 6.26 6.11 19.46; C75 7.71 6.54 19.27; H76 8.32 5.71 18.90; H77 7.79 7.35 18.54; H78 8.14 6.89 20.21; H79 5.65 6.91 19.88; H80 6.17 5.25 20.13; C81 2.81 6.54 18.34; C82 1.57 7.04 17.59; H83 0.65 6.54 17.94; H84 1.41 8.11 17.72; H85 1.64 6.85 16.51; H86 2.92 5.46 18.24; H87 2.71 6.75 19.41; C88 5.12 9.17 18.29; C89 4.63 10.34 17.43; H90 5.03 11.30 17.77; H91 4.92 10.23 16.38; H92 3.54 10.43 17.45; H93 4.81 9.31 19.33; H94 6.22 9.13 18.29"}, "notes_on_the_results": {"doubts": ["The products apart lie below the path's end, so the surface or the molecule has rearranged, and the desorption energy is no plain binding energy."]}, "run_times": ["relaxations with the learned potential PET-MAD and D3(BJ) (72 atoms): 21 s on 8 vCPUs (AMD EPYC).", "search for the step's paths with the learned potential PET-MAD and D3(BJ) (94 atoms): 1,581 s on 16 vCPUs (AMD EPYC).", "r²SCAN+rVV10 relaxation in our DFT code, with the learned potential PET-MAD choosing the steps, 5 runs (72 to 94 atoms): 38 to 152 s each on 16 vCPUs (AMD EPYC, Intel Xeon).", "r²SCAN+rVV10 single point in our DFT code, with a search for lower electronic states, 8 runs (72 to 94 atoms): 74 to 165 s each on 16 vCPUs (AMD EPYC, Intel Xeon).", "r²SCAN+rVV10 relaxation of a molecule in our DFT code, with the learned potential PET-MAD choosing the steps, 2 runs (8 to 22 atoms): 70 to 79 s each on 8 vCPUs (AMD EPYC, Intel Xeon).", "r²SCAN+rVV10 single point of a molecule in our DFT code, with a search for lower electronic states, 2 runs (8 to 22 atoms): 33 to 64 s each on 8 vCPUs (AMD EPYC, Intel Xeon).", "r²SCAN+rVV10 search for saddles and their ends in our DFT code, with the learned potential PET-MAD choosing the steps (94 atoms): 1,987 s on 16 vCPUs (AMD EPYC 9755).", "rev-vdW-DF2 single point of a molecule in our DFT code, with a search for lower electronic states, 2 runs (8 to 22 atoms): 21 to 25 s each on 8 vCPUs (AMD EPYC, Intel Xeon).", "RPBE single point of a molecule in our DFT code, with a search for lower electronic states, 2 runs (8 to 22 atoms): 14 s each on 8 vCPUs (AMD EPYC, Intel Xeon).", "HSE06-D3(BJ) single point of a molecule in our DFT code, with a search for lower electronic states (22 atoms): 16 s on one H200.", "ωB97M-V single point of a molecule in our DFT code, with a search for lower electronic states (22 atoms): 17 s on one H200.", "HSE06-D3(BJ) single point of a molecule in our DFT code, with a search for lower electronic states (8 atoms): 25 s on 8 vCPUs (Intel Xeon).", "ωB97M-V single point of a molecule in our DFT code, with a search for lower electronic states (8 atoms): 145 s on 8 vCPUs (Intel Xeon).", "rev-vdW-DF2 single point in our DFT code, with a search for lower electronic states (72 atoms): 45 s on 16 vCPUs (AMD EPYC).", "RPBE single point in our DFT code, with a search for lower electronic states (72 atoms): 36 s on 16 vCPUs (AMD EPYC).", "HSE06-D3(BJ) single point in our DFT code, with a search for lower electronic states (72 atoms): 21 s on one H200.", "ωB97M-V single point in our DFT code, with a search for lower electronic states (72 atoms): 55 s on one H200.", "rev-vdW-DF2 single points on 4 structures in our DFT code, with a search for lower electronic states (94 atoms): 902 s on 16 vCPUs (Intel Xeon).", "RPBE single points on 4 structures in our DFT code, with a search for lower electronic states (94 atoms): 328 s on 16 vCPUs (Intel Xeon).", "HSE06-D3(BJ) single points on 4 structures in our DFT code, with a search for lower electronic states (94 atoms): 2,259 s on 16 vCPUs (AMD EPYC).", "ωB97M-V single points on 4 structures in our DFT code, with a search for lower electronic states (94 atoms): 9,423 s on 16 vCPUs (AMD EPYC).", "r²SCAN+rVV10 force constants by finite differences in our DFT code, 5 runs (72 to 94 atoms): 269 to 2,253 s each on 16 vCPUs (AMD EPYC, Intel Xeon).", "r²SCAN+rVV10 force constants by finite differences in our DFT code, 2 runs (8 to 22 atoms): 238 to 732 s each on 8 vCPUs (AMD EPYC, Intel Xeon)."]}